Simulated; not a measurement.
{"material": "amorphous SiO₂/largely crystalline HfO₂ with an oxide layer of 50% Al and 50% Ti, at 3.6×10¹⁴ cations/cm²", "family": "thinner and thicker dipole layers between amorphous silica and largely crystalline hafnia", "design": {"dopant": "Al", "codopant": "Ti", "share": 50, "cations": 4}, "added_cations_1e14_per_cm2": {"Al": 1.81, "Ti": 1.81}, "method": "Learned potentials made this structure. NEP89 quenched the two films, and PET-MAD relaxed them, and then, with every mass set to 25 u, melted the middle of the stack at 5000 K, held it at 3200 K for 4.5 ps, cooled it to 1400 K in 9 ps and then to 100 K, and relaxed it. r²SCAN at 500 eV (PAW, Γ point, dipole correction) then relaxed it for up to 12 steps, towards 0.12 eV/Å. Atoms tagged 0 stayed where the potentials put them, and those tagged 2 moved as one body. The undoped stacks' and crystalline oxides' values were calculated beforehand in the DFT code, with the same PAW files. A threshold shift is the vacuum step of a blank, which is the same stack with a layer of HfO₂, less this stack's. The blank's layer has as many cations as this one. What HSE06 adds to the blank is taken from a blank with eight. No cell was tested for whether bonds still join the silica to the hafnia.", "check_against_measurements": "At this dose the method failed its check. With La, Al and Y, mean shifts from the blank were 0.165 V off, where predicting no shift gives 0.166, though the three came out in the measured order. From the stack with no layer, which wasn't the check's zero, they were 0.05 V off. The measured values were interpolated or scaled from other doses, and the other elements and quantities are unchecked at this one. Measured with Al alone, in other stacks: +40 mV for each 10¹⁴/cm² (Suarez-Segovia et al., IEEE Electron Device Letters), and +0.12 V for 0.56 nm of its oxide (Zheng et al., IEEE Transactions on Electron Devices, 2022). Measured with Ti alone, in other stacks: about +0.25 V for 1 nm of its oxide (Maeng et al., Applied Physics Letters 96, 082905, 2010).", "limits": "There is no silicon channel, gate metal or fixed charge, and the layer was put at the interface by hand. The potentials have no explicit long-range electrostatics. PET-MAD's energies favour large dipoles more than r²SCAN's do, so it probably exaggerates differences between layers. The slab's free faces can set its gap. The melt's height is fixed by an assumed volume for each oxide, which the added thickness mostly repeats.", "note": "This is one small glass. Its step scatters from glass to glass by 0.6 to 1.2 V, depending on the layer, so only the mean of many is a prediction. A state's shares are as the DFT code divides it among the atoms, and another division would give other shares.", "zero_of_the_shifts": "The blank only adds HfO₂ to HfO₂, which should shift nothing, yet its vacuum step lies 0.21 ± 0.05 V from that of the stack with no layer, for an unknown cause. So the zero of these shifts is unsure by about that much, and those from the blank were mostly more negative than the measured ones.", "threshold_shift_of_all_cells_V": {"mean": 0.027, "standard_error": 0.071, "cells": 127, "mean_from_the_stack_with_no_layer": 0.244}, "r2SCAN": {"vacuum_step_hafnia_less_silica_eV": -0.3, "slab_gap_eV": 3.059, "highest_filled_state_shares": {"O": 0.94, "Si": 0.01, "Hf": 0.03, "Al": 0.02, "Ti": 0.0}, "lowest_empty_state_shares": {"O": 0.18, "Si": 0.02, "Hf": 0.01, "Al": 0.01, "Ti": 0.78}, "threshold_shift_V": -0.617, "largest_force_left_eV_per_angstrom": 0.034, "dopants": {"Al": {"effective_coordination_number": 4.62, "oxygen_bond_angstrom": 1.846, "share_of_its_oxygens_on_Si": 0.2, "share_of_its_oxygens_on_Hf": 1.0}, "Ti": {"effective_coordination_number": 4.22, "oxygen_bond_angstrom": 1.857, "share_of_its_oxygens_on_Si": 0.56, "share_of_its_oxygens_on_Hf": 0.56}}, "Si_O_Si_bridges": 41, "oxygens_on_one_Si": 13, "O_O_bonds": 0}, "structure_from_the_learned_potentials": {"cell_angstrom": [10.5, 10.5, 28.0], "elements": "O Si O O O O O O Si Si O O O Si O O O Si O O Si O O O Si Si O Si Si Si Si O O O O O O Si Si O Si O Si O O O O O Si Si O O O Si O O O Si O O Si O Si O O Si Si O O O O O Hf O O O Hf O O O O O O O O O Hf O Hf O O O O O O O Hf O O O O O Hf O Hf O O O Hf O Hf Hf Hf O O O Hf O Hf Hf O O O Hf Hf O Hf O Hf O O Hf O O O Hf O Hf Hf Hf O Hf O O O O O O O O Al O Ti Ti Al", "tags": "11000011000111110101000110110001100010001001010111000100100101010110100021211122221122221212212211122111121222221212111121122122212211111212211111111111111", "positions_angstrom": [[8.061, 2.206, 11.75], [0.699, 1.323, 9.538], [7.84, 9.416, 5.94], [8.157, 5.403, 7.729], [1.144, 0.239, 6.187], [3.814, 4.537, 5.927], [7.196, 7.865, 9.936], [7.65, 0.98, 9.507], [5.002, 1.686, 6.462], [2.759, 5.348, 6.89], [5.724, 2.92, 5.716], [5.446, 2.241, 10.581], [6.14, 10.279, 10.94], [5.39, 1.022, 11.713], [8.462, 6.824, 12.001], [6.464, 4.653, 12.367], [7.448, 3.324, 9.238], [8.581, 7.048, 10.407], [1.737, 1.59, 8.309], [3.829, 0.536, 11.951], [8.158, 5.497, 6.102], [0.932, 2.723, 5.989], [3.029, 6.828, 6.308], [8.945, 5.486, 9.934], [9.291, 6.892, 13.366], [9.995, 9.21, 8.992], [9.801, 8.152, 10.226], [8.8, 1.284, 10.691], [6.322, 9.556, 6.506], [4.019, 7.942, 6.924], [8.679, 4.283, 8.779], [5.034, 5.481, 10.344], [4.662, 8.499, 10.412], [1.177, 5.092, 6.789], [6.14, 9.698, 8.124], [0.122, 8.522, 5.944], [9.359, 3.287, 14.06], [4.744, 5.787, 8.786], [5.435, 4.437, 6.171], [9.903, 0.354, 9.042], [5.031, 4.763, 11.771], [5.652, 0.36, 5.846], [0.051, 3.935, 6.566], [3.776, 4.419, 12.629], [9.838, 3.474, 7.961], [9.506, 0.536, 14.069], [8.956, 8.503, 7.98], [1.612, 0.679, 10.682], [2.176, 0.457, 12.186], [6.45, 2.065, 9.268], [4.578, 7.365, 8.36], [5.369, 8.294, 6.092], [9.338, 4.465, 5.613], [6.401, 9.05, 14.396], [8.583, 6.984, 5.702], [2.973, 9.179, 6.833], [10.119, 2.285, 10.303], [1.333, 9.26, 6.79], [5.412, 1.902, 8.007], [1.475, 1.337, 13.306], [9.041, 8.372, 6.358], [5.955, 1.573, 13.12], [1.845, 1.586, 6.689], [6.536, 7.639, 15.118], [5.596, 4.886, 7.733], [9.085, 9.86, 13.075], [6.07, 9.078, 9.764], [3.397, 1.702, 6.279], [9.982, 8.444, 13.41], [3.217, 5.222, 8.472], [0.969, 8.95, 8.347], [6.674, 5.241, 5.472], [6.528, 7.826, 22.102], [2.123, 9.34, 12.464], [10.484, 6.088, 22.475], [7.619, 9.267, 13.314], [2.796, 9.381, 16.972], [1.162, 3.728, 14.753], [2.426, 9.584, 22.522], [5.231, 9.575, 22.471], [2.744, 4.328, 20.698], [0.025, 4.34, 20.512], [9.272, 7.731, 16.621], [1.605, 10.438, 18.189], [2.427, 6.078, 22.516], [8.0, 0.83, 20.711], [6.526, 0.827, 22.098], [7.672, 9.58, 22.528], [10.237, 4.427, 18.272], [0.031, 0.831, 20.515], [9.358, 6.135, 18.897], [10.476, 2.591, 22.466], [2.75, 0.829, 20.707], [0.101, 1.502, 16.339], [5.281, 7.821, 20.513], [8.003, 7.834, 20.717], [1.714, 7.651, 13.875], [3.758, 2.38, 14.726], [9.566, 2.582, 18.837], [5.274, 4.326, 20.505], [2.42, 2.583, 22.517], [6.356, 10.333, 15.348], [4.793, 0.965, 18.419], [4.254, 9.476, 18.878], [3.081, 4.155, 14.61], [0.033, 7.845, 20.522], [1.972, 9.007, 15.227], [7.997, 4.335, 20.705], [3.865, 6.078, 20.988], [7.668, 2.58, 22.517], [9.115, 6.084, 21.001], [1.277, 4.332, 22.095], [2.822, 6.168, 17.178], [5.28, 0.822, 20.51], [1.548, 7.719, 17.713], [5.23, 6.071, 22.467], [5.235, 4.191, 18.095], [0.258, 6.12, 13.546], [10.176, 7.894, 18.299], [7.561, 6.711, 16.546], [5.225, 2.579, 22.464], [6.598, 3.155, 15.05], [6.802, 5.044, 17.458], [1.282, 7.834, 22.105], [1.277, 0.832, 22.1], [4.263, 6.058, 18.793], [3.866, 9.579, 20.994], [7.672, 6.077, 22.526], [9.11, 2.584, 20.992], [2.424, 6.188, 15.152], [10.482, 9.592, 22.486], [3.861, 2.58, 20.987], [4.028, 0.47, 16.654], [4.005, 4.54, 16.495], [3.89, 2.612, 18.912], [5.445, 1.603, 15.374], [8.556, 5.977, 14.471], [6.522, 4.328, 22.093], [10.405, 0.817, 18.272], [9.119, 9.584, 21.006], [2.751, 7.831, 20.71], [7.457, 3.19, 13.331], [3.264, 7.159, 12.666], [1.589, 4.879, 18.046], [9.24, 10.422, 11.539], [9.693, 4.82, 16.469], [9.358, 9.694, 18.789], [5.945, 2.2, 17.407], [5.074, 9.045, 13.425], [6.708, 7.758, 17.957], [5.1, 7.814, 18.558], [4.071, 7.812, 17.005], [3.954, 8.693, 12.094], [0.158, 1.901, 14.588], [10.093, 4.782, 14.78]]}, "structure_after_r2SCAN": {"cell_angstrom": [10.5, 10.5, 28.0], "elements": "O Si O O O O O O Si Si O O O Si O O O Si O O Si O O O Si Si O Si Si Si Si O O O O O O Si Si O Si O Si O O O O O Si Si O O O Si O O O Si O O Si O Si O O Si Si O O O O O Hf O O O Hf O O O O O O O O O Hf O Hf O O O O O O O Hf O O O O O Hf O Hf O O O Hf O Hf Hf Hf O O O Hf O Hf Hf O O O Hf Hf O Hf O Hf O O Hf O O O Hf O Hf Hf Hf O Hf O O O O O O O O Al O Ti Ti Al", "tags": "11000011000111110101000110110001100010001001010111000100100101010110100021211122221122221212212211122111121222221212111121122122212211111212211111111111111", "positions_angstrom": [[8.06, 2.199, 11.689], [0.712, 1.315, 9.54], [7.84, 9.416, 5.94], [8.157, 5.403, 7.729], [1.144, 0.239, 6.187], [3.814, 4.537, 5.927], [7.21, 7.854, 9.898], [7.674, 0.979, 9.447], [5.002, 1.686, 6.462], [2.759, 5.348, 6.89], [5.724, 2.92, 5.716], [5.467, 2.202, 10.552], [6.217, 10.263, 10.936], [5.457, 1.01, 11.693], [8.47, 6.851, 11.969], [6.485, 4.72, 12.376], [7.448, 3.324, 9.238], [8.591, 7.047, 10.382], [1.737, 1.59, 8.309], [3.896, 0.517, 11.916], [8.158, 5.497, 6.102], [0.932, 2.723, 5.989], [3.029, 6.828, 6.308], [8.96, 5.48, 9.925], [9.337, 6.926, 13.306], [9.995, 9.21, 8.992], [9.82, 8.136, 10.204], [8.814, 1.276, 10.647], [6.322, 9.556, 6.506], [4.019, 7.942, 6.924], [8.679, 4.283, 8.779], [5.07, 5.518, 10.334], [4.685, 8.534, 10.369], [1.177, 5.092, 6.789], [6.14, 9.698, 8.124], [0.122, 8.522, 5.944], [9.459, 3.347, 13.917], [4.744, 5.787, 8.786], [5.435, 4.437, 6.171], [9.903, 0.354, 9.042], [5.055, 4.883, 11.794], [5.652, 0.36, 5.846], [0.051, 3.935, 6.566], [3.788, 4.5, 12.602], [9.838, 3.474, 7.961], [9.569, 0.591, 13.99], [8.956, 8.503, 7.98], [1.662, 0.666, 10.643], [2.248, 0.465, 12.14], [6.464, 2.056, 9.252], [4.578, 7.365, 8.36], [5.369, 8.294, 6.092], [9.338, 4.465, 5.613], [6.462, 9.052, 14.376], [8.583, 6.984, 5.702], [2.973, 9.179, 6.833], [10.145, 2.284, 10.294], [1.333, 9.26, 6.79], [5.412, 1.902, 8.007], [1.579, 1.384, 13.238], [9.041, 8.372, 6.358], [6.019, 1.573, 13.089], [1.845, 1.586, 6.689], [6.667, 7.627, 15.049], [5.596, 4.886, 7.733], [9.119, 9.897, 13.038], [6.104, 9.085, 9.751], [3.397, 1.702, 6.279], [10.01, 8.478, 13.353], [3.217, 5.222, 8.472], [0.969, 8.95, 8.347], [6.674, 5.241, 5.472], [6.653, 7.975, 21.953], [2.165, 9.355, 12.408], [10.609, 6.237, 22.326], [7.648, 9.334, 13.278], [2.898, 9.47, 16.845], [1.23, 3.774, 14.682], [2.551, 9.733, 22.374], [5.356, 9.724, 22.323], [2.87, 4.478, 20.55], [0.15, 4.488, 20.363], [9.44, 7.841, 16.464], [1.682, 10.517, 18.056], [2.552, 6.227, 22.368], [8.126, 0.978, 20.562], [6.652, 0.976, 21.95], [7.798, 9.729, 22.38], [10.35, 4.556, 18.152], [0.156, 0.98, 20.366], [9.479, 6.291, 18.733], [10.602, 2.74, 22.317], [2.876, 0.978, 20.558], [0.203, 1.605, 16.221], [5.406, 7.97, 20.365], [8.128, 7.983, 20.569], [1.755, 7.693, 13.805], [3.876, 2.465, 14.615], [9.668, 2.719, 18.694], [5.399, 4.474, 20.357], [2.546, 2.732, 22.368], [6.396, 10.327, 15.34], [4.838, 1.091, 18.293], [4.364, 9.583, 18.724], [3.148, 4.211, 14.579], [0.158, 7.994, 20.374], [2.041, 9.074, 15.12], [8.122, 4.484, 20.557], [3.99, 6.227, 20.84], [7.793, 2.729, 22.368], [9.24, 6.233, 20.853], [1.402, 4.481, 21.946], [2.945, 6.275, 17.07], [5.405, 0.971, 20.362], [1.694, 7.817, 17.611], [5.355, 6.22, 22.318], [5.356, 4.298, 17.995], [0.309, 6.156, 13.444], [10.315, 8.046, 18.155], [7.756, 6.736, 16.471], [5.351, 2.728, 22.316], [6.781, 3.128, 14.999], [6.951, 5.081, 17.361], [1.408, 7.983, 21.956], [1.402, 0.982, 21.951], [4.391, 6.188, 18.653], [3.991, 9.728, 20.845], [7.798, 6.226, 22.378], [9.236, 2.733, 20.843], [2.473, 6.254, 15.065], [10.608, 9.741, 22.337], [3.986, 2.728, 20.839], [4.064, 0.605, 16.525], [4.138, 4.653, 16.381], [3.978, 2.764, 18.77], [5.537, 1.629, 15.28], [8.611, 5.983, 14.388], [6.648, 4.477, 21.945], [10.505, 0.942, 18.161], [9.244, 9.733, 20.857], [2.876, 7.98, 20.562], [7.543, 3.244, 13.27], [3.302, 7.179, 12.581], [1.703, 4.952, 17.874], [9.263, 10.417, 11.484], [9.764, 4.935, 16.354], [9.452, 9.829, 18.64], [6.03, 2.277, 17.309], [5.122, 9.034, 13.421], [6.854, 7.81, 17.829], [5.236, 7.933, 18.399], [4.201, 7.929, 16.843], [4.011, 8.718, 12.064], [0.241, 1.965, 14.482], [10.178, 4.823, 14.676]]}, "run_times": ["melt and quench of 2 cells with the learned potential PET-MAD, 64 runs (155 atoms): 1,878 to 4,129 s each on 4 vCPUs (AMD EPYC, Intel Xeon).", "r²SCAN relaxation, 128 runs (155 atoms): 105 to 705 s each on 16 vCPUs (AMD EPYC, Intel Xeon).", "HSE06 single point, 4 runs (155 atoms): 358 to 824 s each on 16 vCPUs (AMD EPYC, Intel Xeon)."]}